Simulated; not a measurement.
{"material": "amorphous Al₀.₇Tm₀.₃O₁.₅ on monolayer WSe₂", "family": "amorphous insulators on monolayer channels", "design": {"channel": "WSe2", "host": "Al", "guest": "Tm", "share": 0.3, "nitrogen": 0}, "what": "one cell of amorphous Al₀.₇Tm₀.₃O₁.₅", "formula": "Al32Tm14O69", "method": "Quenched from the melt with the learned potential PET-MAD, which also gave the vibrations, and relaxed with its cell in r²SCAN (our DFT code). The gap with vibrations is from one snapshot, so its difference from the gap at rest is noisy. A gap is at Γ. It passes over one filled level for every 20 anions, and up to as many empty ones that are spread over fewer than ten atoms. Our DFT code is version 0.2.0, and VASP is version 6.6.1, in our patched build r10. PET-MAD gives forces in two ways, as the gradient of its energy and by a quicker direct prediction, which needn't agree with it. This cell was quenched with the gradient, and the glasses in the method's own check against measurements with the direct forces. The optical permittivity is from r²SCAN in VASP.", "check_against_measurements": {"summary": "This method failed its check, against 20 barriers for holes by photoemission on MoS₂ and WS₂ of one or more layers. A change of insulator was 1.31 eV off (root mean square), where 0.5 was allowed and predicting no change gives 1.28. The values were 1.0 eV off, and the worst, one each of TiO₂ and ZnO, 2.5 eV. Three changes of channel on silica were 0.95 eV off, against 0.57. Six conduction edges by internal photoemission were from 0.4 eV too low to 1.4 eV too high. These figures are from before hydrogen was tethered to the anions in the melt. The channel's gap, which the barrier for electrons subtracts, is unchecked, as are the density, the permittivity and the bonds.", "properties": {}}, "known_limit": "Where our DFT code holds a lanthanide's 4f shell in the core, it uses pslibrary's PAW files with an added f projector. That projector was set by agreement with VASP, so a repeat in VASP isn't wholly independent.", "caveats": ["The learned potential treated Tm as Lu. DFT has Tm with its 4f shell in the core, so the edges leave out any 4f levels.", "By our own rule, a cell is partly crystallised if its cations' strongest Bragg peak is over half a perfect crystal's. Glassy ones have 0.15 to 0.4 of it, and some lie between.", "The hybrid's gaps of these glasses can miss those of real films by about 2 eV either way. Silica's is 9.9 eV against a measured 8.9 (Afanas'ev and Stesmans, 2000)."], "quench_ps": 14.1, "partly_crystallised": false, "density_g_cm3": 5.054, "optical_permittivity_zz": 3.007, "gap_ev": {"r2scan": 4.173, "hse06": 5.211, "dielectric_dependent_pbe0": 6.749, "dielectric_dependent_pbe0_with_vibrations": 6.454}, "cations": {"Al": {"anions_around": 4.25, "median_bond_angstrom": 1.787}, "Tm": {"anions_around": 6.5, "median_bond_angstrom": 2.257}}, "largest_force_left_ev_angstrom": 0.039, "structure_from_learned_potential": {"lattice_angstrom": [[11.256, 0.0, 0.0], [0.0, 11.256, 0.0], [0.0, 0.0, 11.256]], "sites_fractional": [["Tm", 0.629, 0.5819, 0.6369], ["Al", 0.6762, 0.8181, 0.1656], ["Al", 0.0184, 0.8549, 0.9154], ["Al", 0.7971, 0.3284, 0.792], ["Al", 0.3692, 0.1527, 0.1278], ["O", 0.872, 0.1997, 0.3654], ["O", 0.5768, 0.0863, 0.9541], ["O", 0.6708, 0.8651, 0.0082], ["Al", 0.4396, 0.9251, 0.2713], ["Tm", 0.2802, 0.8703, 0.9465], ["O", 0.3683, 0.7903, 0.2226], ["O", 0.2883, 0.3667, 0.3788], ["Al", 0.5405, 0.3235, 0.6538], ["O", 0.0647, 0.7681, 0.7841], ["O", 0.9303, 0.6296, 0.6147], ["O", 1.0, 0.1498, 0.7192], ["O", 0.3905, 0.0083, 0.7547], ["O", 0.737, 0.9124, 0.4261], ["O", 0.1153, 0.5825, 0.4592], ["Al", 0.8663, 0.8528, 0.3609], ["O", 0.0175, 0.3099, 0.1867], ["Al", 0.8372, 0.5607, 0.3985], ["Al", 0.0232, 0.6949, 0.5109], ["Al", 0.3011, 0.1055, 0.6724], ["O", 0.7174, 0.6589, 0.7821], ["O", 0.4451, 0.2609, 0.2313], ["Tm", 0.0489, 0.4777, 0.2776], ["O", 0.4657, 0.8244, 0.9301], ["O", 0.4906, 0.6402, 0.7741], ["Al", 0.181, 0.5914, 0.087], ["O", 0.1826, 0.907, 0.346], ["Al", 0.03, 0.0143, 0.0673], ["Al", 0.7993, 0.0659, 0.4231], ["O", 0.5913, 0.2773, 0.5156], ["O", 0.7, 0.6675, 0.1081], ["O", 0.3807, 0.4152, 0.8506], ["O", 0.3559, 0.0559, 0.2707], ["Tm", 0.4715, 0.8292, 0.7234], ["O", 0.8635, 0.3581, 0.6544], ["Tm", 0.0183, 0.4548, 0.6267], ["O", 0.5722, 0.7537, 0.5694], ["Al", 0.104, 0.9742, 0.4747], ["O", 0.0818, 0.1417, 0.9877], ["Al", 0.6001, 0.8405, 0.4452], ["Al", 0.9415, 0.1797, 0.232], ["O", 0.5744, 0.5014, 0.9961], ["O", 0.0309, 0.5391, 0.0652], ["O", 0.3512, 0.1834, 0.5447], ["O", 0.044, 0.0592, 0.2134], ["Al", 0.1225, 0.2629, 0.081], ["Al", 0.4524, 0.6678, 0.2966], ["O", 0.8488, 0.5364, 0.2413], ["O", 0.828, 0.8363, 0.2116], ["O", 0.9248, 0.9701, 0.9676], ["O", 0.649, 0.3898, 0.7558], ["O", 0.6645, 0.1267, 0.3247], ["Al", 0.2267, 0.2536, 0.4759], ["Tm", 0.4907, 0.1593, 0.4013], ["O", 0.1341, 0.6725, 0.2188], ["O", 0.6523, 0.3047, 0.1099], ["O", 0.9354, 0.441, 0.4329], ["O", 0.1495, 0.1297, 0.4148], ["O", 0.4954, 0.2194, 0.7588], ["O", 0.3776, 0.2486, 0.0008], ["O", 0.8325, 0.1279, 0.1322], ["Tm", 0.2836, 0.5135, 0.5101], ["O", 0.5639, 0.937, 0.1772], ["O", 0.3749, 0.0079, 0.0491], ["Al", 0.8601, 0.0927, 0.6952], ["Al", 0.3638, 0.3984, 0.2432], ["Al", 0.5258, 0.0748, 0.8013], ["O", 0.2326, 0.1941, 0.788], ["O", 0.9085, 0.74, 0.938], ["O", 0.1329, 0.965, 0.8358], ["O", 0.3313, 0.6658, 0.3973], ["O", 0.0845, 0.829, 0.5565], ["O", 0.4594, 0.4593, 0.619], ["Al", 0.1753, 0.6504, 0.8045], ["Al", 0.1933, 0.066, 0.277], ["Al", 0.1557, 0.877, 0.6985], ["Tm", 0.7547, 0.0006, 0.9006], ["O", 0.4903, 0.9484, 0.4194], ["O", 0.2788, 0.795, 0.7573], ["O", 0.1473, 0.3579, 0.9582], ["Tm", 0.546, 0.3241, 0.936], ["O", 0.9476, 0.973, 0.4205], ["O", 0.7876, 0.1266, 0.5633], ["O", 0.6138, 0.9534, 0.7628], ["O", 0.9091, 0.7084, 0.4002], ["O", 0.1687, 0.359, 0.5709], ["O", 0.8571, 0.9391, 0.7401], ["O", 0.7731, 0.1719, 0.8073], ["Al", 0.232, 0.7603, 0.3062], ["Al", 0.3931, 0.5257, 0.7487], ["Al", 0.6988, 0.1785, 0.1825], ["Tm", 0.7829, 0.3157, 0.4938], ["O", 0.4763, 0.5186, 0.2513], ["O", 0.068, 0.5292, 0.8053], ["O", 0.8791, 0.3927, 0.9057], ["O", 0.2231, 0.1901, 0.1725], ["O", 0.2282, 0.6656, 0.9574], ["O", 0.1941, 0.0051, 0.6095], ["O", 0.2588, 0.5758, 0.6902], ["Al", 0.0165, 0.4537, 0.9297], ["Al", 0.5244, 0.9473, 0.0198], ["O", 0.5896, 0.7467, 0.312], ["O", 0.7111, 0.5167, 0.4733], ["Al", 0.2823, 0.3048, 0.8896], ["Tm", 0.8969, 0.6813, 0.1129], ["Al", 0.0969, 0.1195, 0.8301], ["Tm", 0.6512, 0.4887, 0.1628], ["Tm", 0.8705, 0.7495, 0.7471], ["Tm", 0.6068, 0.6783, 0.9313], ["O", 0.1115, 0.8776, 0.0472], ["O", 0.2439, 0.4674, 0.1646]]}, "structure_after_r2scan": {"lattice_angstrom": [[11.51, 0.026, -0.27], [0.026, 11.01, -0.103], [-0.27, -0.103, 11.241]], "sites_fractional": [["Tm", 0.6296, 0.5762, 0.6358], ["Al", 0.6949, 0.8342, 0.149], ["Al", 0.0265, 0.858, 0.9126], ["Al", 0.7875, 0.337, 0.7844], ["Al", 0.3655, 0.1461, 0.1332], ["O", 0.8479, 0.2021, 0.3269], ["O", 0.578, 0.1001, 0.9586], ["O", 0.6808, 0.8804, 0.0003], ["Al", 0.4433, 0.9129, 0.2645], ["Tm", 0.2903, 0.8605, 0.9451], ["O", 0.3604, 0.7802, 0.2246], ["O", 0.2851, 0.3649, 0.3822], ["Al", 0.5359, 0.3245, 0.6576], ["O", 0.0701, 0.7663, 0.7825], ["O", 0.919, 0.6279, 0.6008], ["O", 0.9958, 0.1644, 0.7264], ["O", 0.399, 0.0136, 0.7506], ["O", 0.7408, 0.9004, 0.4191], ["O", 0.1079, 0.5768, 0.466], ["Al", 0.8722, 0.8537, 0.3572], ["O", 0.0185, 0.3065, 0.18], ["Al", 0.8388, 0.5621, 0.404], ["Al", 0.0211, 0.6947, 0.5131], ["Al", 0.3029, 0.1091, 0.674], ["O", 0.7226, 0.6564, 0.7817], ["O", 0.4406, 0.2495, 0.2418], ["Tm", 0.0365, 0.4737, 0.2817], ["O", 0.4752, 0.8238, 0.9289], ["O", 0.4968, 0.64, 0.7706], ["Al", 0.1748, 0.5757, 0.0865], ["O", 0.1741, 0.9024, 0.3481], ["Al", 0.0602, 0.0218, 0.0574], ["Al", 0.795, 0.0615, 0.4145], ["O", 0.588, 0.2745, 0.5226], ["O", 0.7093, 0.6783, 0.1078], ["O", 0.3841, 0.4204, 0.862], ["O", 0.3508, 0.0397, 0.2712], ["Tm", 0.4775, 0.8332, 0.7214], ["O", 0.8461, 0.368, 0.6469], ["Tm", 0.0102, 0.4436, 0.6194], ["O", 0.581, 0.7552, 0.5748], ["Al", 0.1013, 0.977, 0.4748], ["O", 0.1013, 0.1554, 0.9868], ["Al", 0.6055, 0.8279, 0.4428], ["Al", 0.938, 0.1742, 0.2059], ["O", 0.5759, 0.5079, 0.0093], ["O", 0.0249, 0.5347, 0.0614], ["O", 0.3524, 0.1813, 0.5461], ["O", 0.0427, 0.056, 0.2054], ["Al", 0.1415, 0.2863, 0.0891], ["Al", 0.4386, 0.6581, 0.306], ["O", 0.8504, 0.5385, 0.2435], ["O", 0.8395, 0.8489, 0.2057], ["O", 0.9433, 0.9816, 0.9661], ["O", 0.6445, 0.4014, 0.7535], ["O", 0.6582, 0.1173, 0.3304], ["Al", 0.2278, 0.2509, 0.4752], ["Tm", 0.4886, 0.1478, 0.4054], ["O", 0.1359, 0.6583, 0.2204], ["O", 0.6517, 0.3209, 0.1466], ["O", 0.9281, 0.4314, 0.4321], ["O", 0.1477, 0.1279, 0.4127], ["O", 0.4957, 0.2287, 0.7684], ["O", 0.3693, 0.2547, 0.0131], ["O", 0.8148, 0.1298, 0.1106], ["Tm", 0.2766, 0.5109, 0.5176], ["O", 0.5649, 0.9175, 0.1742], ["O", 0.3852, 0.0062, 0.0484], ["Al", 0.8618, 0.0963, 0.6936], ["Al", 0.3556, 0.3852, 0.2473], ["Al", 0.5322, 0.0812, 0.8028], ["O", 0.2356, 0.1996, 0.7867], ["O", 0.9184, 0.7448, 0.9377], ["O", 0.1371, 0.9696, 0.8349], ["O", 0.323, 0.6637, 0.4049], ["O", 0.0809, 0.8321, 0.5585], ["O", 0.4497, 0.4579, 0.6214], ["Al", 0.1665, 0.6379, 0.809], ["Al", 0.1916, 0.0597, 0.2781], ["Al", 0.1594, 0.8782, 0.6998], ["Tm", 0.769, 0.0247, 0.9166], ["O", 0.499, 0.9401, 0.4137], ["O", 0.2854, 0.8002, 0.7568], ["O", 0.1476, 0.3692, 0.9498], ["Tm", 0.5393, 0.3247, 0.9566], ["O", 0.9455, 0.9809, 0.4178], ["O", 0.8014, 0.131, 0.5523], ["O", 0.6184, 0.958, 0.7694], ["O", 0.9169, 0.7082, 0.3919], ["O", 0.1646, 0.3544, 0.5687], ["O", 0.8619, 0.9432, 0.7436], ["O", 0.7682, 0.1775, 0.795], ["Al", 0.2286, 0.7573, 0.3069], ["Al", 0.3946, 0.5269, 0.755], ["Al", 0.7162, 0.1939, 0.209], ["Tm", 0.7691, 0.3159, 0.4827], ["O", 0.4554, 0.5103, 0.2497], ["O", 0.0522, 0.5276, 0.7977], ["O", 0.8728, 0.394, 0.9021], ["O", 0.2237, 0.1845, 0.1786], ["O", 0.2245, 0.6525, 0.961], ["O", 0.1922, 0.01, 0.6116], ["O", 0.2552, 0.5689, 0.7021], ["Al", 0.0094, 0.4508, 0.9228], ["Al", 0.5324, 0.9532, 0.016], ["O", 0.578, 0.7188, 0.3244], ["O", 0.7071, 0.5161, 0.4576], ["Al", 0.2816, 0.3124, 0.8927], ["Tm", 0.9014, 0.6816, 0.1111], ["Al", 0.1029, 0.128, 0.829], ["Tm", 0.6435, 0.5105, 0.1862], ["Tm", 0.8711, 0.7487, 0.7465], ["Tm", 0.6147, 0.6773, 0.9286], ["O", 0.1298, 0.8786, 0.0428], ["O", 0.2268, 0.4353, 0.1585]]}, "run_times": ["r²SCAN and HSE06 on the channel in our DFT code, 2 runs (3 to 12 atoms): 24 to 45 s each on 16 vCPUs (AMD EPYC, Intel Xeon).", "melt and quench of the film with PET-MAD, 16 runs (147 atoms): 2,008 to 3,224 s each on 4 vCPUs (AMD EPYC).", "relaxation of the sheet on the film with PET-MAD and D3, 16 runs (183 atoms): 405 to 736 s each on 4 vCPUs (AMD EPYC, Intel Xeon).", "r²SCAN+rVV10 relaxation of the stack in our DFT code, 16 runs (183 atoms): 72 to 157 s each on 16 vCPUs (AMD EPYC).", "melt, quench and vibrations of the glass with PET-MAD, on its energy's gradient, 6 runs (115 atoms): 3,585 to 3,791 s each on 4 vCPUs (AMD EPYC, Intel Xeon).", "r²SCAN relaxation of the glass in our DFT code, 6 runs (115 atoms): 138 to 377 s each on 16 vCPUs (AMD EPYC, Intel Xeon).", "levels of the glass in our DFT code, once with HSE06 and twice with dielectric-dependent PBE0, 6 runs (115 atoms): 212 to 679 s each on 16 vCPUs (AMD EPYC, Intel Xeon)."]}